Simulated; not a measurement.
{"formula": "Y2SnS4", "space_group": "Fd-3m", "property": "effective masses", "method": {"name": "r²SCAN+rVV10 without spin–orbit coupling or phonons, as the bare bands' conductivity masses, averaged over each edge's carriers at 300 K", "program": "The DFT code and BoltzTraP2 26.3.1", "known_error": "In our tests against HSE06 with spin–orbit coupling, r²SCAN's mean masses were 8% off for the electrons of 12 semiconductors and 13% off for the holes of nine, which were mostly too light."}, "notes": ["The distance to the next band is the least at one k-point, among the states within 0.1 eV of the edge.", "Spin–orbit coupling splits a degenerate valence top, and in our tests on nine cubic crystals made the holes' density-of-states mass 1.8 times lighter.", "The remaining notes are on the crystal's structure and ground state.", "The gap in r²SCAN+rVV10 is typically 20 to 30% too narrow, by our tests."], "structure": {"origin_choice": 2, "cell": {"a": 11.499}, "sites": [["Y", "16c", 0, 0, 0], ["Sn", "8b", 0.375, 0.375, 0.375], ["S", "32e", 0.2379, 0.2379, 0.2379]], "relaxed_in": "r²SCAN+rVV10", "starting_structure": "a calculated one from the Alexandria database"}, "values": {"electron_mass_mₑ": 0.61, "electron_density_of_states_mass_mₑ": 0.96, "effective_density_of_conduction_states_at_300_K_per_cm3": 2.4e+19, "conduction_bottom_at": "Γ", "distance_to_the_next_conduction_band_eV": 0.0, "hole_mass_mₑ": 0.77, "hole_density_of_states_mass_mₑ": 5.6, "effective_density_of_valence_states_at_300_K_per_cm3": 3.3e+20, "valence_top_at": "W", "distance_to_the_next_valence_band_eV": 0.0}, "ground_state": {"method": "r²SCAN+rVV10", "program": "dft", "energy_above_hull_meV_per_atom": 93, "magnetic_order": "none"}, "notes_on_the_results": {"notes": ["Two bands meet at the conduction bottom, to within 5 meV.", "Two bands meet at the valence top, to within 5 meV."]}, "run_times": {"this_property": ["r²SCAN+rVV10 single point with band energies, 2 runs (14 atoms, 3×3×3 k-mesh): 6 s (bands at 1 k-point) and 11 s (bands at 10 k-points) on 4 vCPUs (AMD EPYC).", "r²SCAN+rVV10 single point with band energies, 5 runs (14 atoms, 3×3×3 k-mesh): from 12 s (bands at 69 k-points) to 18 s (bands at 320 k-points) on 16 vCPUs (AMD EPYC), summing to 74 s.", "BoltzTraP2, band interpolation and Boltzmann transport (14 atoms, 7 bands, 459 irreducible k-points): 13 s on 4 vCPUs (AMD EPYC).", "Together these used 22 vCPU-minutes."]}}